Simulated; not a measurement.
{"formula": "HfCoSn", "space_group": "P-62m", "property": "relaxed structure and formation energy", "method": {"name": "r²SCAN", "program": "dft", "known_error": "On magnetic metals in our tests, it missed measured formation enthalpies by 0.08 eV per atom and volumes by 2% on average. Its competing phases and elements may have used any of our builds. Put on one zero, their energies agreed within 0.13 meV per atom in nine of ten, but about one magnetic run in fifty ended in another state."}, "notes": ["A learned potential took the relaxation's first steps, and DFT finished it. No distortion of lower symmetry was looked for, except any that an order of spins or orbitals brings, so the crystal may be unstable against one.", "The values with spin–orbit coupling rest on a further run, with no atom moved and the spins started along c. All the others leave it out.", "The hull is built from a list of measured and predicted phases of these elements, in the same method. Most of those were relaxed by a learned potential and then loosely by DFT, which in a few left the potential's cell as it was.", "In our tests the cohesive energies of 22 transition metals missed by 0.4 eV per atom on average, and a compound carries its elements' errors in proportion.", "The states at the Fermi level are averaged over about 0.1 eV.", "A label such as Co1 counts that element's sites, in the structure's order.", "The formation energy is relative to hcp Hf, ferromagnetic fcc Co (lower in r²SCAN than its usual form) and grey Sn.", "r²SCAN puts the magnetic metals Cr, Fe and Co too low in energy beside many of their compounds, so one that has been made can seem unstable, most of all where that element is among its competing phases. In our tests, the formation energies of CoSb, Co₂P, Zr₂Co, HfCo₂, FeGe, FeSi and Cr₃Si lay about 0.1 to 0.2 eV per atom above measured ones, but those of Pt's alloys with Cr or Fe (CrPt₃, FePt, FePt₃ and Fe₃Pt) lay about as far below. r²SCAN puts grey tin, the reference for Sn, about 0.1 eV per atom too far below white tin, the metal (against the real difference in Mehl et al., arXiv:2010.07168). So a metal's formation energy can be about 0.1 eV too high for each Sn atom, as our fit to measured intermetallics also finds, with a wide scatter. That changes its energy above the hull only where elemental Sn is a competing phase.", "r²SCAN can give a metal moments that are too large, or that the real one lacks, and can choose the wrong order."], "values": {"formation_energy_eV_per_atom": -0.378, "energy_above_hull_meV_per_atom": 13, "cohesive_energy_eV_per_atom": 5.16, "band_gap_eV": 0.0, "states_at_fermi_level_per_eV_per_atom": 0.21, "unenhanced_sommerfeld_coefficient_mJ_per_K2_per_mol_of_atoms": 0.49, "density_g_per_cm3": 11.44, "volume_Å3_per_atom": 17.23, "magnetic_order": "antiferromagnetic", "kind_of_order_is_decided_in_this_method": true, "net_moment_μB_per_formula_unit": 0.0, "formation_energy_with_spin_orbit_eV_per_atom": -0.379, "band_gap_with_spin_orbit_eV": 0.0, "states_at_fermi_level_with_spin_orbit_per_eV_per_atom": 0.21, "dimensions_of_bonding": 3, "is_polar": false, "nearest_neighbours_Å": {"Co–Sn": 2.59, "Hf–Co": 2.8}, "neighbours": {"Hf": "5 Co (1 at 2.80 and 4 at 2.81 Å), 6 Sn (2 at 3.00 and 4 at 3.04 Å) and 2 Hf at 3.54 Å", "Co1": "6 Sn at 2.59 Å and 3 Hf at 2.80 Å", "Co2": "3 Sn at 2.65 Å and 6 Hf at 2.81 Å", "Sn": "4 Co (2 at 2.59 and 2 at 2.65 Å) and 6 Hf (2 at 3.00 and 4 at 3.04 Å)"}, "shortest_distances_of_other_pairs_Å": {"Sn–Sn": 3.26, "Co–Co": 3.54}, "lowest_mixture_of_other_formulas": [{"formula": "Co2HfSn", "space_group": "Fm-3m", "share_of_atoms": 0.667, "formation_energy_eV_per_atom": -0.39, "structure_is_from": "the Materials Project"}, {"formula": "Hf5Sn4", "space_group": "P6_3/mcm", "share_of_atoms": 0.25, "formation_energy_eV_per_atom": -0.436, "structure_is_from": "the Materials Project"}, {"formula": "HfSn2", "space_group": "P6_222", "share_of_atoms": 0.083, "formation_energy_eV_per_atom": -0.264, "structure_is_from": "the Materials Project"}], "energy_above_that_mixture_meV_per_atom": 13}, "structure": {"cell": {"a": 7.11, "c": 3.543}, "sites": [["Hf", "3f", 0.3942, 0, 0], ["Co", "1a", 0, 0, 0], ["Co", "2d", "1/3", "2/3", 0.5], ["Sn", "3g", 0.7349, 0, 0.5]], "relaxed_in": "r²SCAN", "before_relaxation": {"source": "a calculated one from the Alexandria database", "space_group": "P-62m", "cell": {"a": 7.12, "c": 3.559}, "sites": [["Hf", "3f", 0.3975, 0, 0], ["Co", "1a", 0, 0, 0], ["Co", "2d", "1/3", "2/3", 0.5], ["Sn", "3g", 0.7338, 0, 0.5]]}}, "notes_on_the_results": {"notes": ["Another structure of this formula, one built by analogy with a form of HfNiSn, in space group F-43m, lies 25 meV per atom above the crystal.", "Its electrons could fill whole bands, but these overlap the next by at least 1.64 eV."]}, "run_times": {"relaxation_and_ground_state": ["The learned potential PET-OMat, first guess at the structure, which DFT may not use (9 atoms): 8 s on 4 vCPUs (AMD EPYC).", "r²SCAN single point, 6 runs (9 atoms): from 16 s (396 k-points, light settings) to 91 s (686 k-points, spin-polarised) on 4 vCPUs (Intel Xeon), summing to 4.5 min.", "r²SCAN single point, 8 runs (spin-polarised): from 24 s (9 atoms, 686 k-points) to 76 s (18 atoms, 198 k-points, light settings) on 16 vCPUs, summing to 6.0 min.", "r²SCAN relaxation, 2 runs (9 atoms, 297 k-points, spin-polarised): 27 s (4 steps) and 46 s (6 steps) on 16 vCPUs (Intel Xeon).", "r²SCAN single point with band energies (9 atoms, 686 k-points, bands at 204 k-points, spin-polarised): 53 s on 16 vCPUs (Intel Xeon).", "r²SCAN single point with density of states (9 atoms, 128 k-points, 1,024-point k-mesh for the density of states, spin-polarised): 12 s on 16 vCPUs (AMD EPYC).", "r²SCAN+SOC single point with density of states (9 atoms, 128 k-points, 1,024-point k-mesh for the density of states): 54 s on 16 vCPUs (Intel Xeon).", "Together these used 2.8 vCPU-hours."]}}